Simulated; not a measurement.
{"formula": "Ba2Cu(AsO4)2", "space_group": "C2/m", "property": "altermagnetism and spin splitting", "method": {"name": "r²SCAN+U (U = 3 eV on Cu)", "program": "dft", "known_error": "Its classing of a given order agreed with a second analysis for all 137 antiferromagnets in our tests, so it is as sure as the calculated order and structure."}, "notes": ["The remaining notes are on the crystal's structure and ground state.", "In our tests on ten oxides and oxychlorides of divalent Cu, the gap in r²SCAN with a U missed measured ones by 0.4 eV on average, and was from 1.0 too narrow to 0.4 too wide.", "r²SCAN+U can choose the wrong magnetic order, or give one to a crystal that really has none."], "values": {"is_altermagnet": false, "largest_spin_moment_within_a_sphere_μB": 0.71}, "structure": {"cell": {"a": 12.419, "b": 5.327, "c": 7.09, "beta": 106.95}, "sites": [["Ba", "4i", 0.3266, 0, 0.283], ["Cu", "2a", 0, 0, 0], ["As", "4i", 0.3665, 0, 0.7977], ["O", "4i", 0.2336, 0, 0.6466], ["O", "4i", 0.4567, 0, 0.6644], ["O", "8j", 0.1216, 0.2447, 0.0509]], "relaxed_in": "r²SCAN+U (U = 3 eV on Cu)", "starting_structure": "a calculated one, made by putting other elements into a structure from the Materials Project or the Crystallography Open Database and relaxing it with the learned potential PET-OMat"}, "ground_state": {"method": "r²SCAN+U", "program": "dft", "energy_above_hull_meV_per_atom": 3, "magnetic_order": "antiferromagnetic"}, "notes_on_the_results": {"notes": ["In the calculated order, spins are opposed in all of the Cu–Cu pairs at 5.33 Å and in half at 6.76 Å. The real crystal's pattern can be another.", "It isn't an altermagnet, since a translation takes one spin's atoms to the other's, which makes the two spins' bands the same at every k-point. None of the orders that were searched is one."]}}